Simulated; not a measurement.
{"formula": "Fe3PdSb8", "space_group": "P2/m", "property": "Bader charges", "method": {"name": "r²SCAN, with Bader's analysis of the density", "program": "our DFT code", "known_error": "In our tests on over 100 crystals, our DFT code's and VASP's mean charges of an element differed by 0.01 e in the median, and by about 0.3 e at most, in perchlorates, where our DFT code's match a calculation with all the electrons."}, "notes": ["Sites are numbered by element in the order of the structure's list, and are given only where an element's atoms differ by 0.05 e or more.", "A Bader charge is not an oxidation state: in a salt it's usually smaller, and in an alloy it also counts how the atoms share the space.", "Our own script averages the atoms' charges, and gives any maximum of the density on a bond between two like atoms of a non-metal or metalloid to those atoms.", "Electrons between the atoms, as in an electride, count as an atom's unless the density has a maximum there.", "The values leave out spin–orbit coupling.", "The remaining notes are on the crystal's structure and ground state.", "r²SCAN puts the magnetic metals Cr, Fe and Co too low in energy beside many of their compounds, so one that has been made can seem unstable, most of all where that element is among its competing phases.", "r²SCAN can give a metal moments that are too large, or that the real one lacks, and can choose the wrong order."], "caution": "The crystal's structure or ground state is in some doubt; see the notes after the results.", "structure": {"cell": {"a": 5.711, "b": 3.428, "c": 13.122, "beta": 89.89}, "sites": [["Fe", "1a", 0, 0, 0], ["Fe", "2n", 0.4996, 0.5, 0.7517], ["Pd", "1c", 0, 0, 0.5], ["Sb", "2m", 0.1994, 0, 0.6876], ["Sb", "2m", 0.2039, 0, 0.1791], ["Sb", "2n", 0.305, 0.5, 0.9282], ["Sb", "2n", 0.3199, 0.5, 0.4242]], "relaxed_in": "r²SCAN", "starting_structure": "a calculated one, made by putting other elements into a structure from the Materials Project or the Crystallography Open Database and relaxing it with the learned potential PET-OMat"}, "values": {"mean_charges_e": {"Fe": 0.05, "Pd": -0.48, "Sb": 0.04}, "charges_of_unlike_sites_e": {"Fe1": 0.15, "Fe2": 0.01, "Sb1": 0.07, "Sb2": -0.04, "Sb3": -0.04, "Sb4": 0.18}, "mean_basin_volumes_Å3": {"Fe": 13.3, "Pd": 19.1, "Sb": 24.7}}, "ground_state": {"method": "r²SCAN", "program": "our DFT code", "energy_above_hull_meV_per_atom": 58, "magnetic_order": "antiferromagnetic", "kind_of_order_is_decided_in_this_method": false}, "notes_on_the_results": {"notes": ["The remaining notes are on the crystal's structure and ground state.", "The magnetic order is undecided, since the lowest states are too close to rank with confidence."]}, "run_times": {"this_property": ["Our DFT code, r²SCAN single point with Bader charges (24 atoms, 192 k-points, spin-polarised): 2.7 min on 16 vCPUs (AMD EPYC)."]}}